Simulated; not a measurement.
{"formula": "Ba2MnSi2O7", "space_group": "P-42_1m", "property": "band gap", "method": {"name": "HSE06, without phonons or spin–orbit coupling", "program": "dft", "known_error": "We have no test on such salts of divalent manganese, and in our tests on ten ionic halides without moments, to which it gave 4 to 6 eV, HSE06 was 1.1 to 2.6 eV narrower than the measured band gap."}, "notes": ["Excitations within a partly filled d shell can absorb light far below this gap.", "The remaining notes are on the crystal's structure and ground state.", "r²SCAN+U can choose the wrong magnetic order, or give one to a crystal that really has none."], "structure": {"cell": {"a": 8.354, "c": 5.385}, "sites": [["Ba", "4e", 0.1655, 0.6655, 0.4902], ["Mn", "2a", 0, 0, 0], ["Si", "4e", 0.3652, 0.8652, 0.047], ["O", "2c", 0, 0.5, 0.86], ["O", "4e", 0.3603, 0.8603, 0.7492], ["O", "8f", 0.0768, 0.2006, 0.8158]], "relaxed_in": "r²SCAN+U (U = 1.7 eV on Mn)", "starting_structure": "a calculated one from the Open Quantum Materials Database"}, "values": {"band_gap_eV": 4.4, "gap_type": "indirect", "valence_top_at": "R", "conduction_bottom_at": "Γ", "least_direct_gap_eV": 4.45, "least_direct_gap_at": "Γ", "sizes_of_the_largest_moments_within_atomic_spheres_μB": {"Mn": 4.1}}, "measured": ["Measured: ordered moment 4.1 μB (powder, for Mn, neutron diffraction at 0.53 TN)."], "ground_state": {"method": "r²SCAN+U", "program": "dft", "energy_above_hull_meV_per_atom": 0, "band_gap_eV": 3.45, "magnetic_order": "antiferromagnetic"}, "run_times": {"this_property": ["HSE06 single point (24 atoms, 16 k-points, spin-polarised): 40 s on 16 vCPUs (AMD EPYC)."]}}